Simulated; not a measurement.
{"formula": "Sr3CoNb2O9", "space_group": "C2/m", "property": "surface energy and band edges", "of": {"face": "(1 1 0)", "terminations": ["half a plane of O, with SrNbO at 0.82 Å, 2 O at 1.62 Å and SrNbO at 2.42 Å beneath it as cut", "half a plane of O, with SrCoO at 0.82 Å beneath it as cut"]}, "method": {"name": "r²SCAN+U (U = 2.3 eV on Co) on a slab", "program": "dft"}, "notes": ["The cut leaves half of one plane on each side, and a face that ends in a whole plane can have very different values.", "The cut breaks 25.3 Sr–O (2.83 to 2.89 Å), 5.1 Co–O (2.06 Å) and 5.1 Nb–O (1.91 to 2.06 Å) bonds per nm², for the two new faces together.", "The slab's two sides differ, so its energy and stress are their means, and any pair of numbers is in the order of the terminations.", "With a U, the d or f electrons at a face may have several states, and no other was sought.", "The slab is bare and stoichiometric. A learned potential (PET-OMat) chose its cut.", "The remaining notes are on the crystal's structure and ground state.", "In our tests on oxides, the gap in r²SCAN with a U missed measured ones by 0.5 eV on average, and was about as often too wide as too narrow.", "r²SCAN+U can choose the wrong magnetic order, or give one to a crystal that really has none.", "With a U, an order of the d orbitals can distort a crystal far more than it really does."], "caution": "Some of these results are doubtful; see the notes after them.", "structure": {"cell": {"a": 9.822, "b": 5.665, "c": 6.966, "beta": 90.09}, "sites": [["Sr", "2a", 0, 0, 0], ["Sr", "4i", 0.3358, 0, 0.3347], ["Co", "2c", 0, 0, 0.5], ["Nb", "4i", 0.3326, 0, 0.8207], ["O", "2b", 0, 0.5, 0], ["O", "4e", 0.25, 0.25, 0], ["O", "4i", 0.1679, 0, 0.6758], ["O", "8j", 0.0854, 0.2553, 0.328]], "relaxed_in": "r²SCAN+U (U = 2.3 eV on Co)", "starting_structure": "a calculated one from the Alexandria database", "slab": {"atoms": 90, "thickness_A": 29.4, "surface_cell": {"a": 5.67, "b": 6.97, "gamma": 90.1}}}, "values": {"mean_surface_energy_J_per_m2": null, "ionisation_energy_eV": null, "electron_affinity_eV": null}, "ground_state": {"method": "r²SCAN+U", "program": "dft", "energy_above_hull_meV_per_atom": 0, "magnetic_order": "antiferromagnetic"}, "notes_on_the_results": {"notes": ["As cut, the slab has an electric field inside, from a polar cut or from charge that passes between its sides, and it wasn't relaxed. Another termination of this face needn't have one. Such a field tilts a slab's levels, and makes its energy depend on its thickness. So its figures are unreliable, and none is given as a value.", "The remaining notes are on the crystal's structure and ground state.", "The crystal's structure is within 0.1 Å of space group P-3m1.", "The crystal's relaxation began in space group P-3m1 with 15 atoms in the primitive cell, and didn't keep that symmetry."], "on_the_method": {"known_error": "None applies, since it gives no value."}}, "run_times": {"this_property": ["The learned potential PET-OMat, first guess at the structure, which DFT may not use (30 atoms): 11 s on 4 vCPUs (AMD EPYC).", "The learned potential PET-OMat, screening and relaxations of candidate slabs, 6 runs: from 7 s (at most 96 atoms) to 9.8 min (at most 96 atoms, 8 faces) on 16 vCPUs (AMD EPYC), summing to 27 min.", "r²SCAN+U relaxation in a fixed cell, 8 runs (spin-polarised): from 1.8 min (30 atoms, 60 k-points, 7 steps) to 20 min (90 atoms, 4 k-points, cell with vacuum, 9 steps) on 16 vCPUs, summing to 72 min.", "r²SCAN+U single point, 16 runs (spin-polarised): from 13 s (30 atoms, 36 k-points) to 51 min (90 atoms, 80 k-points, cell with vacuum) on 16 vCPUs, summing to 1.8 h.", "r²SCAN+U single point with band energies, 4 runs (spin-polarised): from 7 s (30 atoms, 18 k-points, bands at 1 k-point) to 18 min (150 atoms, 6 k-points, bands at 17 k-points, cell with vacuum) on 16 vCPUs, summing to 48 min.", "HSE06 single point with band energies (30 atoms, 18 k-points, bands at 4 k-points, spin-polarised): 2.7 min on 16 vCPUs (Intel Xeon).", "HSE06 single point, with its SCF unconverged (90 atoms, 4 k-points, spin-polarised, cell with vacuum): 15 min on 32 vCPUs (AMD EPYC).", "HSE06 single point, unfinished, 2 runs (90 atoms, 4 k-points, spin-polarised, cell with vacuum): 13 h each on 32 vCPUs (Intel Xeon).", "r²SCAN+U single point, with its SCF unconverged (90 atoms, 12 k-points, spin-polarised, cell with vacuum): 76 min on 16 vCPUs (Intel Xeon).", "r²SCAN+U single point, unfinished (90 atoms, 12 k-points, spin-polarised, cell with vacuum): 20 h on 32 vCPUs (Intel Xeon).", "Together these used 1538 vCPU-hours.", "These runs were for 5 cuts of its faces together."]}}